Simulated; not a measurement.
{"formula": "Rh2Cu5", "space_group": "C2/c", "property": "orbital make-up of the electronic states", "method": {"name": "r²SCAN, with Löwdin's projections of the states", "program": "our DFT code", "known_error": "In our tests on 61 crystals, our DFT code and VASP agreed within 0.05 eV on a centre and 1 point on a share nine times in ten, but another choice of orbitals often changes a share by 10 to 60% of itself, and typically moves a centre by 0.1 eV, or by 0.3 for an early metal's d and 0.7 for a metal's p."}, "notes": ["Our DFT code projects the states on free atoms' orbitals, made orthogonal by Löwdin's method, and our own script averages over energy, so counts and shares are approximate.", "A shell's centre is the mean energy of the middle 80% of its filled states, over all its element's atoms, and its marks are the means around their 10% and 90% points. Its count includes its share of the bonds, so a formally empty shell has one too.", "Energies are from the Fermi level, and states are counted down to −12 eV. A shell may have gaps between its marks, so its centre is a mean and needn't be a level. Weight in a distant band can pull a mark far out, and the centre too.", "Densities of states are of both spins, and are converged to about 5%, except beside narrow peaks and in dips. Those at the Fermi level are averaged over about 0.1 eV, so beside a steep edge they take in its tail.", "The rest of the states lies in shells that aren't named, such as most elements' outer s, or in no orbital, as between the atoms. Most metals' empty p shells aren't projected on, so their neighbours' counts and shares take in part of that weight."], "values": {"filled_shells": {"Rh 4d": {"electrons_per_atom": 8.5, "centre_eV": -2.39, "lower_mark_eV": -4.9, "upper_mark_eV": -0.3}, "Cu 3d": {"electrons_per_atom": 9.7, "centre_eV": -2.74, "lower_mark_eV": -4.3, "upper_mark_eV": -1.3}}, "states_at_the_fermi_level_per_eV_per_atom": 0.84, "mean_states_per_eV_per_atom_in_ranges_from_the_fermi_level": {"−1.5 to 0 eV": 1.3, "−0.3 to 0 eV": 1.31, "0 to 0.3 eV": 0.64, "0 to 1.5 eV": 0.39}, "shares_at_the_fermi_level_percent": {"Rh 4d": 65, "Cu 3d": 24, "the rest": 12}, "states_at_the_fermi_level_per_eV_per_atom_of_its_element": {"Rh 4d": 1.9, "Cu 3d": 0.28}}, "structure": {"cell": {"a": 11.435, "b": 4.451, "c": 6.752, "beta": 93.27}, "sites": [["Rh", "8f", 0.0727, 0.171, 0.1088], ["Cu", "4e", 0, 0.6667, 0.25], ["Cu", "8f", 0.147, 0.334, 0.4664], ["Cu", "8f", 0.2147, 0.1704, 0.8192]], "relaxed_in": "r²SCAN", "starting_structure": "a calculated one from the Alexandria database"}, "ground_state": {"method": "r²SCAN", "program": "our DFT code", "energy_above_hull_meV_per_atom": 61, "magnetic_order": "none"}, "notes_on_the_results": {"notes": ["Within 1.5 eV of the Fermi level the density of states, per eV and atom and averaged over about 0.1 eV, is highest (2.19) at the lower end of that range. Within 1.5 eV of the Fermi level it is lowest (0.29) at +1.10 eV."]}, "run_times": {"this_property": ["Our DFT code, r²SCAN single point with density of states (14 atoms, 486 k-points, 2,560-point k-mesh for the density of states): 2.4 min on 16 vCPUs (Intel Xeon)."]}}